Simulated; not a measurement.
{"formula": "CaLaFeCrO6", "space_group": "Pc", "property": "dielectric response", "method": {"name": "r²SCAN+U (U = 2.5 eV on Fe and 1 eV on Cr) finite displacements for the vibrations and the Born charges, by forces and Berry phases, and HSE06 perturbation theory for the electronic permittivity, at 0 K, in its magnetic order", "program": "dft", "known_error": "In our tests of this method on magnetic insulators in which HSE06 gave a value, most of them with a U, the electronic permittivity was typically 5% from the measured one (12 crystals, whose mean errors reached 10%), and the static one typically 7% (15, many measured at room temperature, whose mean errors reached 21%)."}, "notes": ["Perturbation theory here doesn't take r²SCAN with spin, so the electronic permittivity is HSE06's, on the same structure.", "The indices and the reflectance, at normal incidence, hold well below the gap and above the vibrations, and the polarisability is by Clausius and Mossotti's relation. A single permittivity is a mean over directions, and the single index and the reflectance follow from the mean electronic permittivity. The principal indices are listed lowest first, and the birefringence is their spread.", "Tensors have x along a and y in the plane of a and b, and a Born tensor is that of the atom at its site's listed position, with a row for each direction of the field. An element's sites are numbered in the structure's order.", "The listed frequencies are harmonic, at Γ and transverse, with each degenerate set given once. Stability away from Γ wasn't calculated.", "The static permittivity is for a cell that keeps its shape, so it leaves out any part from a piezoelectric strain.", "The remaining notes are on the crystal's structure and ground state.", "In our tests on oxides, the gap in r²SCAN with a U missed measured ones by 0.5 eV on average, and was about as often too wide as too narrow.", "r²SCAN+U can choose the wrong magnetic order, or give one to a crystal that really has none."], "caution": "Some of these results are doubtful; see the notes after them.", "values": {"static_permittivity": 42.3, "electronic_permittivity": 5.71, "ionic_permittivity": 36.6, "refractive_index": 2.39, "principal_refractive_indices": [2.345, 2.38, 2.442], "birefringence": 0.097, "reflectance_below_the_gap": 0.168, "electronic_polarisability_Å3_per_formula_unit": 16.6, "static_permittivity_tensor": [[34.6, 0, -2.5], [0, 43.6, 0], [-2.5, 0, 48.7]], "electronic_permittivity_tensor": [[5.5, 0, -0.04], [0, 5.66, 0], [-0.04, 0, 5.96]], "born_charges_e": [{"site": "Ca", "mean": 2.48, "tensor": [[2.46, -0.07, 0.02], [0.36, 2.53, 0.03], [-0.06, 0.06, 2.45]]}, {"site": "La", "mean": 4.31, "tensor": [[4.4, -0.06, 0.08], [0.63, 4.26, 0.09], [-0.06, 0.1, 4.27]]}, {"site": "Fe", "mean": 4.83, "tensor": [[4.68, 0.19, -0.56], [-0.35, 4.85, 0.02], [0.42, -0.02, 4.96]]}, {"site": "Cr", "mean": 5.72, "tensor": [[5.14, 1.44, -0.06], [1.03, 5.51, -0.02], [-0.22, 0.08, 6.51]]}, {"site": "O1", "mean": -2.79, "tensor": [[-3.07, 0.96, -0.21], [0.91, -3.16, -0.32], [-0.51, -0.18, -2.15]]}, {"site": "O2", "mean": -2.7, "tensor": [[-3.05, 1.01, 0.26], [0.88, -2.96, 0.21], [0.12, 0.24, -2.09]]}, {"site": "O3", "mean": -3.0, "tensor": [[-3.02, 1.4, 0.18], [1.34, -3.6, 0.35], [0.15, 0.49, -2.36]]}, {"site": "O4", "mean": -2.86, "tensor": [[-1.85, -0.08, 0.21], [-0.01, -2.25, 0.04], [0.22, -0.02, -4.48]]}, {"site": "O5", "mean": -3.07, "tensor": [[-2.63, -0.02, 0.29], [0, -1.76, -0.08], [0.28, 0.02, -4.82]]}, {"site": "O6", "mean": -2.92, "tensor": [[-3.06, 1.38, -0.22], [1.25, -3.41, -0.14], [-0.34, 0.04, -2.28]]}], "infrared_active_frequencies_cm-1": [92, 97, 107, 135, 150, 156, 157, 157, 157, 162, 166, 170, 175, 182, 183, 199, 212, 224, 229, 233, 240, 262, 269, 279, 279, 290, 303, 308, 319, 323, 327, 344, 347, 362, 377, 378, 383, 396, 428, 429, 442, 447, 456, 472, 475, 488, 507, 511, 527, 530, 535, 547, 550, 557, 667, 691, 729], "permittivity_that_each_adds": [0.81, 0.43, 0.0, 0.25, 3.18, 1.65, 0.85, 0.9, 0.05, 1.74, 0.2, 0.95, 1.4, 0.31, 3.08, 1.98, 0.18, 4.23, 2.45, 2.22, 3.24, 0.11, 0.04, 0.89, 0.32, 0.04, 0.03, 0.61, 0.19, 0.03, 0.44, 0.04, 0.02, 0.41, 0.0, 0.39, 0.49, 0.77, 0.0, 0.01, 0.08, 0.1, 0.01, 0.0, 0.01, 0.0, 0.0, 0.02, 0.14, 0.01, 0.41, 0.45, 0.02, 0.4, 0.0, 0.0, 0.0], "other_optical_frequencies_cm-1": [], "highest_polar_longitudinal_frequency_cm-1": 742}, "structure": {"cell": {"a": 5.451, "b": 5.467, "c": 9.368, "beta": 125.39}, "sites": [["Ca", "2a", 0, 0.2116, 0], ["La", "2a", 0.4827, 0.276, 0.4988], ["Fe", "2a", 0.2385, 0.252, 0.7492], ["Cr", "2a", 0.739, 0.249, 0.2488], ["O", "2a", 0.0549, 0.0301, 0.2865], ["O", "2a", 0.4151, 0.4623, 0.2087], ["O", "2a", 0.4957, 0.0224, 0.7173], ["O", "2a", 0.575, 0.2616, 0.0086], ["O", "2a", 0.9188, 0.2358, 0.4933], ["O", "2a", 0.9873, 0.4737, 0.7909]], "relaxed_in": "r²SCAN+U (U = 2.5 eV on Fe and 1 eV on Cr)", "starting_structure": "a calculated one from the Materials Project"}, "ground_state": {"method": "r²SCAN+U", "program": "dft", "energy_above_hull_meV_per_atom": 30, "magnetic_order": "antiferromagnetic"}, "notes_on_the_results": {"notes": ["Of the 36.6 that the ions add to the mean permittivity, 4.23 comes from the vibration at 224 cm⁻¹ (kinetic energy 31% O, 30% Fe, 26% Ca and 11% Cr), 3.24 from that at 240 cm⁻¹ (62% O and 26% Fe) and 3.18 from that at 150 cm⁻¹ (35% Fe, 26% O, 21% Cr and 15% La). The lowest vibration that adds 0.1 or more is at 92 cm⁻¹ (84% La and 11% O), and adds 0.81. The polar vibrations' mean frequency, weighted by what each adds and taken over inverse squares, is 189 cm⁻¹.", "The lowest optical vibration's kinetic energy is 84% La and 11% O, and the highest one's 100% O.", "Where the gap without exact exchange is narrow or closed, as it is here, HSE06's electronic permittivity can be far off.", "For comparison, the crystal was relaxed again and calculated wholly in PBEsol, with a U of 2.8 eV on Cr and 3.5 eV on Fe. Its volume there is 1.3% smaller. Its gap on the k-mesh is then 0.71 eV. That gives a mean electronic permittivity of 8.45 and a static one of 46.1, with the lowest vibration at 92 cm⁻¹. That relaxation, and any run in PBEsol with phonons or Berry phases, count in this record's times, but not in its values."]}, "run_times": {"this_property": ["r²SCAN+U finite-difference Γ-point phonons with their ground state (40 atoms, 60 k-points, spin-polarised): 3.7 h on 16 vCPUs (Intel Xeon).", "r²SCAN+U single point with Berry-phase polarisation, 61 runs (40 atoms, 100 k-points, spin-polarised): 2.7 to 9.1 min each on 16 vCPUs (Intel Xeon), summing to 4.8 h.", "HSE06 single point (40 atoms, 16 k-points, spin-polarised): 42 min on 16 vCPUs (Intel Xeon).", "HSE06 DFPT permittivity and Born charges with their ground state (40 atoms, 16 k-points, further k-points of its own for the field's response, spin-polarised): 30 min on 32 vCPUs (Intel Xeon).", "PBEsol+U single point, 4 runs (40 atoms, spin-polarised): from 29 s (3×3×3 k-mesh) to 2.0 min (128 k-points) on 16 vCPUs (Intel Xeon), summing to 4.5 min.", "PBEsol+U search for the lowest filling of the orbitals (40 atoms, 9 k-points, spin-polarised, light settings): 4.6 min on 16 vCPUs (Intel Xeon).", "PBEsol+U relaxation (40 atoms, 45 k-points, spin-polarised, 7 steps): 2.1 min on 16 vCPUs (Intel Xeon).", "PBEsol+U single point with band energies, 3 runs (40 atoms, 100 k-points, spin-polarised): from 69 s (bands at 20 k-points) to 2.6 min (bands at 108 k-points) on 16 vCPUs (Intel Xeon), summing to 5.9 min.", "PBEsol+U DFPT Γ-point phonons, permittivity and Born charges with their ground state (40 atoms, 100 k-points, further k-points of its own for the field's response, spin-polarised): 46 min on 16 vCPUs (Intel Xeon).", "Together these used 180 vCPU-hours."]}}